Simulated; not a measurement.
{"formula": "Zr6CCl14", "space_group": "Cmce", "property": "Bader charges", "method": {"name": "r²SCAN, with Bader's analysis of the density", "program": "our DFT code", "known_error": "In our tests on over 100 crystals, our DFT code's and VASP's mean charges of an element differed by 0.01 e in the median, and by about 0.3 e at most, in perchlorates, where our DFT code's match a calculation with all the electrons."}, "notes": ["Sites are numbered by element in the order of the structure's list, and are given only where an element's atoms differ by 0.05 e or more.", "A Bader charge is not an oxidation state: in a salt it's usually smaller, and in an alloy it also counts how the atoms share the space.", "Our own script averages the atoms' charges, and gives any maximum of the density on a bond between two like atoms of a non-metal or metalloid to those atoms.", "The remaining notes are on the crystal's structure and ground state.", "The gap of a halide in r²SCAN is typically 25 to 35% too narrow, by our tests."], "structure": {"cell": {"a": 14.171, "b": 12.741, "c": 11.577}, "sites": [["Zr", "8f", 0, 0.1466, 0.106], ["Zr", "16g", 0.1157, 0.0696, 0.8829], ["C", "4a", 0, 0, 0], ["Cl", "8d", 0.2504, 0, 0], ["Cl", "8e", 0.25, 0.3493, 0.25], ["Cl", "8f", 0, 0.1579, 0.7376], ["Cl", "16g", 0.1237, 0.0883, 0.2486], ["Cl", "16g", 0.1243, 0.242, 0.991]], "relaxed_in": "r²SCAN", "starting_structure": "a measured one from the Crystallography Open Database"}, "values": {"mean_charges_e": {"Zr": 1.99, "C": -2.42, "Cl": -0.68}, "charges_of_unlike_sites_e": {"Cl1": -0.65, "Cl2": -0.72, "Cl3": -0.73, "Cl4": -0.67, "Cl5": -0.67}, "mean_basin_volumes_Å3": {"Zr": 13.0, "C": 15.3, "Cl": 28.9}}, "ground_state": {"method": "r²SCAN", "program": "our DFT code", "energy_above_hull_meV_per_atom": 0, "magnetic_order": "none"}, "notes_on_the_results": {"notes": ["The basins leave out 5% of the cell, where the density is under 0.001 electrons per bohr³."]}, "run_times": {"this_property": ["Our DFT code, r²SCAN single point with Bader charges (42 atoms, 36 k-points): 32 s on 16 vCPUs (AMD EPYC)."]}}